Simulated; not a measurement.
{"formula": "Zn3Se2S", "space_group": "Cc", "property": "point defect", "of": {"defect": "S vacancy"}, "method": {"name": "HSE06 supercell at one k-point, with the atoms held where r²SCAN left them after a search in PBEsol, and corrected for its size", "program": "VASP 6.6.1, with our DFT code for the band gap and the permittivities, and pydefect 0.10.1 for the correction", "known_error": "Seven anion vacancies' levels were 0.5 eV from measured ones on average."}, "notes": ["The remaining notes are on the crystal's structure and ground state.", "The gap in r²SCAN is typically 20 to 30% too narrow, by our tests."], "caution": "Some of these results are doubtful; see the notes after them.", "structure": {"cell": {"a": 6.825, "b": 11.823, "c": 6.822, "beta": 109.44}, "sites": [["Zn", "4a", 0, 0.0775, 0], ["Zn", "4a", 0.0034, 0.2432, 0.513], ["Zn", "4a", 0.0186, 0.4165, 0.0135], ["Se", "4a", 0.3817, 0.084, 0.1335], ["Se", "4a", 0.3826, 0.2521, 0.6334], ["S", "4a", 0.3823, 0.4187, 0.1342]], "relaxed_in": "r²SCAN", "starting_structure": "a calculated one from the Alexandria database"}, "values": {"host_band_gap_eV": 2.67, "stable_charges": [2, 0, -2], "transition_levels": [{"charges": "+2/0", "above_valence_band_eV": 1.41, "below_conduction_band_eV": 1.26}, {"charges": "0/-2", "above_valence_band_eV": 2.52, "below_conduction_band_eV": 0.15}]}, "ground_state": {"method": "r²SCAN", "program": "our DFT code", "energy_above_hull_meV_per_atom": 5, "magnetic_order": "none"}, "notes_on_the_results": {"notes": ["Charges from +2 to −4 were calculated, in a supercell of 48 atoms whose images lie 10.4 Å apart. There, at one mean-value k-point, away from Γ, VASP relaxed 19 defect structures with PBEsol, and then, with r²SCAN, the best at each charge that the defect held. A relaxation stops, often at its first step in the second functional, once it is predicted to gain under 4 meV more in the first or 8 meV in the second, and that gain is counted. One that runs out of steps may have up to 50 meV left. The size correction (after Kumagai and Oba) uses a static permittivity of 9.2.", "VASP then ran HSE06 on five of the defect's structures and on the perfect cell, with the atoms held. Those are the states that were stable in r²SCAN or might become so, and the hybrid hasn't tested any other charge. The valence-band top is the perfect cell's highest level, moved by r²SCAN's step from its k-point to the true top, and the gap of 2.7 eV is HSE06's by our DFT code.", "As the Fermi level rises through the gap, the defect's charge goes from +2 to 0, then −2. (+2/0) lies 1.41 eV above the valence-band top and 1.26 eV below the conduction-band bottom. It takes more than one electron at once (negative U), and there the charge +1 lies 0.47 eV higher. (0/−2) lies 2.52 eV above the valence-band top and 0.15 eV below the conduction-band bottom. It takes more than one electron at once (negative U), and there the charge −1 lies 0.15 eV higher.", "Counting from the valence-band top, the study from r²SCAN's energies, in the same gap, has (+2/0) at 1.37 eV; (0/−2) at 2.39 eV.", "At a charge of +2, its 4 nearest Zn (at first 2.35 Å away) move about 0.65 Å outwards. At a charge of 0, its 4 nearest Zn (at first 2.35 Å away) move by up to 0.6 Å outwards and 0.5 Å inwards. At a charge of −2, its 4 nearest Zn (at first 2.35 Å away) move by 0.4 to 0.6 Å inwards.", "That near the conduction-band bottom, and at so high a charge, (0/−2) may not lie in the gap at all, given the error of the correction for the cell's size.", "HSE06 often makes so wide a gap too narrow, by a few tenths of an eV or, in the widest, by over 2 eV, so levels may lie further from one edge or both than is given, and one just inside the true gap may be missed."]}, "run_times": {"this_property": ["Our DFT code, r²SCAN single point (12 atoms, 36 k-points): 8 s on 4 vCPUs (AMD EPYC 9R45).", "Our DFT code, HSE06 single point with band energies (12 atoms, 36 k-points, bands at 1 k-point): 87 s on 16 vCPUs (AMD EPYC).", "Our DFT code, r²SCAN single point with band energies (12 atoms, 80 k-points, bands at 4 k-points): 19 s on 4 vCPUs (Intel Xeon).", "Our DFT code, r²SCAN DFPT Γ-point phonons, permittivity and Born charges with their ground state (12 atoms, 4×4×4 k-mesh, 6×6×6 k-mesh for the density and further k-points of its own for the field's response): 2.6 min on 16 vCPUs (AMD EPYC).", "pydefect, finite-size charge corrections, 26 runs: 2 s each on 4 vCPUs, summing to 52 s.", "Its runs, timed or not, include those on the perfect crystal, and the semilocal search for the defect's structures."]}}